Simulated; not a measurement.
{"formula": "Ni2PdTe3", "space_group": "P2_1/m", "property": "optical response and colour of a metal", "method": {"name": "r²SCAN+rVV10", "program": "dft", "known_error": "In our tests on 21 metals, its reflectance near 633 nm missed the measured one by 4 percentage points in the median, but by 19 to 28 in copper, TiN and AuAl₂, and in an earlier test by 38 in VN."}, "notes": ["The spectrum is that of independent particles, without local fields or spin–orbit coupling. The free electrons' damping isn't calculated, but taken as 0.1 eV. The transitions between bands are smeared by 0.1 eV, and their lifetimes, which would smooth peaks and dips, are left out.", "A reflectance is a flat surface's at normal incidence, and the colour is that of its mirror reflection in daylight. They and ε are means over polarisations. The film is free-standing and has that mean ε, and the sunlight is AM1.5G. The sphere is far smaller than the wavelength, and a value for a range is a mean over photon energy.", "Local fields would change ε most for light polarised perpendicular to its layers.", "The lowest plasmon is taken as the first energy at which ε₁ rises through zero with an ε₂ under 2, or under 5 if that zero is sharp. The strongest peak of energy loss can lie far higher. Over 8 eV ε₁ often grazes zero, so the plasmon can be many eV wide, and another zero could have counted. Its energy hasn't been tested against measurement."], "structure": {"cell": {"a": 7.277, "b": 3.738, "c": 9.634, "beta": 103.02}, "sites": [["Ni", "2e", 0.044, 0.25, 0.4196], ["Ni", "2e", 0.6139, 0.25, 0.1042], ["Pd", "2e", 0.2175, 0.25, 0.6985], ["Te", "2e", 0.585, 0.25, 0.8432], ["Te", "2e", 0.7293, 0.25, 0.5045], ["Te", "2e", 0.9618, 0.25, 0.1576]], "relaxed_in": "r²SCAN+rVV10", "starting_structure": "a calculated one from the Alexandria database"}, "values": {"unscreened_plasma_energy_of_free_electrons_eV": 3.26, "least_unscreened_plasma_energy_over_polarisations_eV": 2.69, "polarisation_of_plasmon_and_onset": "in the direction in which the crystal conducts best", "lowest_plasmon_eV": 17.2, "interband_onset_eV": null, "reflectance_percent": {"450 nm": 42, "550 nm": 53, "633 nm": 60, "650 nm": 61}, "permittivity_at_633_nm": {"ε1": -7.7, "ε2": 12}, "interband_ε2": {"0.5 eV": 77, "0.75 eV": 53, "1 eV": 36, "1.25 eV": 26, "1.5 eV": 21, "2 eV": 12, "3 eV": 6.3, "5 eV": 6.3}, "plasmonic_quality_−ε1/ε2_at_633_nm": 0.62, "colour_CIELAB": {"L*": 78, "a*": 2, "b*": 11, "C*": 12}, "sunlight_absorbed_by_an_opaque_piece_percent": 40, "daylight_through_a_10_nm_film_percent": 39, "width_of_hyperbolic_range_eV": 0.0, "absorption_of_a_small_sphere_in_water_um2_per_um3": {"400 to 700 nm": 26, "700 to 1350 nm": 6.0}, "mean_interband_ε2_from_800_to_2500_nm": 39}, "ground_state": {"method": "r²SCAN+rVV10", "program": "dft", "energy_above_hull_meV_per_atom": 51, "magnetic_order": "none"}, "notes_on_the_results": {"notes": ["The free electrons' plasma energy is 3.26 eV (4.0 along b, 3.0 along a and 2.7 perpendicular to the ab plane). The plasmon is given for light polarised in the direction in which the crystal conducts best. That polarisation's ε₁ first rises through zero at 3.78 eV, but with an ε₂ of 5.7 that is too damped to count as a plasmon. The lowest zero that is sharp, or has little loss, is the plasmon at 17.20 eV.", "Up to 8 eV, the mean ε₂ of the transitions between bands has a local peak of 7.8 at 4.1 eV. For light polarised in the direction in which the crystal conducts best, the ε₂ of the transitions between bands is already over 1 at 0.3 eV, the lowest energy that is looked at, so no onset is given. A clear window, in which it stays under 1 just above the plasmon, is looked for only where the plasmon lies under 5 eV.", "At 633 nm, by axis, ε is −11 + 13i along b, −8.9 + 16i at 32° from c and −3.2 + 8.9i at 19° from a. Depending on the polarisation, the reflectance runs from 49 to 68%, a contrast of 18 points by the unrounded values.", "The absorption of a small sphere of it in water has no strong, clear peak between 0.5 and 5 eV, but rises to 60 μm² per μm³ by 5 eV. The sphere's plasmon needs ε₁ near −3.5 and a small ε₂.", "From 4.13 eV to 5.80 eV, ε₁ is negative for one polarisation and positive for another, and that is the widest of several such stretches. But to count as hyperbolic it has to be larger in size than ε₂ in both, and no such range is 0.05 eV wide. Within that stretch it comes nearest at 5.20 eV, where ε is −1.2 + 6.7i at 10° from a and 1.1 + 5.8i along b."]}, "run_times": {"this_property": ["r²SCAN+rVV10 single point with independent-particle optics (12 atoms, 240 k-points, 120-point k-mesh for the optics, 207 bands, k·p interpolation between the k-points): 93 s on 16 vCPUs (AMD EPYC)."]}}